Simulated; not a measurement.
{"formula": "RbMnPO4", "space_group": "P2_1", "property": "orbital make-up of the electronic states", "method": {"name": "r²SCAN+U (U = 1.7 eV on Mn), with Löwdin's projections of the states", "program": "our DFT code", "known_error": "In our tests on eleven compounds of Cr to Ni, VASP's U, which acts on other orbitals than our DFT code's, gave the d states 1 to 9 points more of the valence edge, in one made the lowest empty state another band's, and moved the d states' centre up by up to 0.4 eV and the anion's p down by up to 0.6 in the five where those were compared, while another choice of orbitals often changes a share by 10 to 60% of itself."}, "notes": ["Our DFT code projects the states on free atoms' orbitals, made orthogonal by Löwdin's method, and our own script averages over energy, so counts and shares are approximate.", "A shell's centre is the mean energy of the middle 80% of its filled states, over all its element's atoms, and its marks are the means around their 10% and 90% points. Its count includes its share of the bonds, so a formally empty shell has one too.", "What a shell has below the lowest energy that is counted, as in the 2s bands of N, O and F, is left out, so its count can be short.", "Energies are from the valence-band top, and states are counted down to −12 eV, or −17 for Rb 4p. A shell may have gaps between its marks, so its centre is a mean and needn't be a level. Weight in a distant band can pull a mark far out, and the centre too.", "The U lowers the filled states of the shell that it acts on and raises the empty ones, so these figures depend on its size.", "The shares of the highest filled and the lowest empty state are means over any states that are degenerate with them. Those within 0.3 eV can differ, since a flatter band nearby can outweigh that state.", "These states are calculated without spin–orbit coupling, which would split Rb 4p.", "The remaining notes are on the crystal's structure and ground state.", "In our tests on oxides of divalent Mn or Ni, the gap in r²SCAN with a U was mostly too narrow, by up to 1.8 eV.", "r²SCAN+U can choose the wrong magnetic order, or give one to a crystal that really has none."], "caution": "Some of these results are doubtful; see the notes after them.", "values": {"filled_shells": {"Rb 4p": {"electrons_per_atom": 6.0, "centre_eV": -9.87, "lower_mark_eV": -10.2, "upper_mark_eV": -9.4}, "Mn 3d": {"electrons_per_atom": 5.2, "centre_eV": -2.18, "lower_mark_eV": -4.9, "upper_mark_eV": -0.6}, "P 3p": {"electrons_per_atom": 1.1, "centre_eV": -5.97, "lower_mark_eV": -6.6, "upper_mark_eV": -3.4}, "O 2p": {"electrons_per_atom": 5.1, "centre_eV": -3.75, "lower_mark_eV": -6.9, "upper_mark_eV": -1.3}}, "shares_within_0.3_eV_of_the_valence_band_top_percent": {"Mn 3d": 49, "O 2p": 47, "P 3p": 1, "the rest": 4}, "shares_within_0.3_eV_of_the_conduction_band_bottom_percent": {"O 2p": 3, "Mn 3d": 1, "the rest": 97}, "shares_of_the_highest_filled_state_percent": {"O 2p": 49, "Mn 3d": 48, "the rest": 3}, "shares_of_the_lowest_empty_state_percent": {"O 2p": 1, "the rest": 99}}, "structure": {"cell": {"a": 8.991, "b": 5.451, "c": 9.14, "beta": 90.56}, "sites": [["Rb", "2a", 0.0094, 0, 0.2012], ["Rb", "2a", 0.4891, 0.4584, 0.6907], ["Mn", "2a", 0.1612, 0.015, 0.5686], ["Mn", "2a", 0.3265, 0.4534, 0.091], ["P", "2a", 0.2048, 0.4731, 0.4236], ["P", "2a", 0.3014, 0.9554, 0.8993], ["O", "2a", 0.0518, 0.3884, 0.4848], ["O", "2a", 0.1884, 0.0631, 0.7889], ["O", "2a", 0.1879, 0.5337, 0.2598], ["O", "2a", 0.2652, 0.6962, 0.5073], ["O", "2a", 0.2675, 0.6801, 0.9231], ["O", "2a", 0.2867, 0.0913, 0.047], ["O", "2a", 0.3067, 0.2497, 0.4505], ["O", "2a", 0.4599, -0.0139, 0.8391]], "relaxed_in": "r²SCAN+U (U = 1.7 eV on Mn)", "starting_structure": "a calculated one from the Materials Project"}, "ground_state": {"method": "r²SCAN+U", "program": "our DFT code", "energy_above_hull_meV_per_atom": 0, "magnetic_order": "antiferromagnetic"}, "notes_on_the_results": {"notes": ["The highest energy at which Rb 4p holds most of the states is −9.55 eV, and the next band begins 0.65 eV above that.", "The rest of the states lies in shells that aren't named, such as most elements' outer s, or in no orbital, as between the atoms. At the conduction-band bottom it is so large that the named shells are a poor description. Most metals' empty p shells aren't projected on, so their neighbours' counts and shares take in part of that weight.", "The remaining notes are on the crystal's structure and ground state.", "In rougher runs, whose k-points may differ, another magnetic order has nearly the lowest one's energy, and a gap in r²SCAN+U that is about 0.3 eV narrower."]}, "run_times": {"this_property": ["Our DFT code, r²SCAN+U single point with density of states (28 atoms, 45 k-points, 420-point k-mesh for the density of states, spin-polarised): 15 min on 16 vCPUs (AMD EPYC)."]}}